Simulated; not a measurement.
{"film": "RuAl", "face": "RuAl(110)", "precursor": "Ru(CO)5", "co_reactants": ["AlH(CH3)2"], "about": "A calculated cycle of thermal atomic layer deposition (ALD), in growth on one face of the film itself, so it says nothing of nucleation on another material. Its values are calculated, and use a measurement only where they say so. The precursor and the process may never have been tried, and volatility wasn't calculated. * marks an adsorbed species, (g) a gas and (s) a solid. Formulas show which atoms are joined, and no multiple bonds.", "caveat": "In rev-vdW-DF2's tests of this slab with Cl, CO and an adatom, a finer k-mesh than the energies' moved an energy of adsorption by up to 0.007 eV (0.4%), a wider cell (where the site was the same) by 0.01 eV (0.6%), and more held layers by 0.05 eV (2.7%), where the percentages are of those energies' mean size. The clean slab has no moment in rev-vdW-DF2, but r²SCAN+rVV10 has a magnetic state that is 1 meV an atom lower, which isn't used.", "series": ["Thermal ALD on RuAl(110) with AlH(CH3)2, in which the metal's precursor changes", "Thermal ALD on RuAl(110) from Ru(CO)5, in which the co-reactant changes", "Thermal ALD from Ru(CO)5 and AlH(CH3)2, in which the film or its face changes"], "conditions": "Ru(CO)5 at 10 Pa for 2 s, then AlH(CH3)2 at 100 Pa for 10 s, each followed by 5 s in vacuum. Single AlH(CH3)2 units are in equilibrium with larger molecules, which are taken to land as such units with no barrier.", "method": {"slab": "The slab was cut from the crystal at rev-vdW-DF2's lattice (a = 2.993 Å), and is 6.3 Å thick, with its lowest 50% of atoms held and Al and Ru outermost. In rev-vdW-DF2 its surface energy is 42% above that of the lowest face that was tried, (100), at chemical potentials midway between those of the film's equilibria with its two neighbouring solids.", "dft": "Plane-wave PAW DFT in our DFT code. Each adsorbed fragment and each step was calculated alone on a slab about 11 to 14 Å wide. Learned potentials proposed poses and paths, and rev-vdW-DF2 gave the structures and the adsorbates' harmonic vibrations. r²SCAN+rVV10, optB88-vdW and RPBE are single points on those. optB88-vdW is close kin to rev-vdW-DF2, so their agreement shows little. RPBE has no dispersion, and can leave a molecule unbound on those structures, which acts as a false barrier to its landing, so its kinetics means little for bulky precursors. r²SCAN+rVV10 would make this slab a magnet, so for states with a moment it ran without spin, and rev-vdW-DF2's change with spin was added. ", "network": "The steps were listed by rule: the loss of each ligand, the scissions of small fragments, chosen transfers of H and of ligands, and the ways to volatile products. A step outside that list may be faster. A metal complex or silane that any of our cycles doses is taken only in the pose in which it lands, even where a step makes it on the face. Some have a form that is lower by 0.2 to about 2 eV, so such a step can be far too slow. No step here joins C* to C2*, which can matter. The co-reactant by itself runs on all this cycle's steps, which depend on the precursor's ligands, so its own deposit, and whether growth counts as self-limited, can differ greatly between cycles on one face.", "rates": "Harmonic transition-state theory, on the adsorbates' own modes less a saddle's lowest, with those under 50 cm⁻¹ raised to that, and ideal gases with their full entropy. There's no tunnelling, and equivalent paths count once. Diffusion and a molecule's landing in its adsorbed state are assumed to have no barrier. An atom joins or leaves a solid, with no barrier, as a bare adatom. On a flat face a lone one usually lies well above the solid, so the last ligand may leave more easily at a real step or island. A metal atom can also do so with one of the face's O, as at a kink, and in a further run with one halogen. Either can give etching, which may or may not be real. Where DFT's layers of a compound film's own elements, or of Al or Zn, gather into islands, atoms also pass straight between those and the solids, which can speed etching as well as growth, though a step's values are a lone adatom's. Other atoms first have to leave theirs.", "simulation": "Our own mean-field rate equations, with 15 sites a nm² and nothing fitted to measurements, ran from the clean face for up to 100 cycles. Residues can go on building up for thousands, so even a growth that isn't marked as still changing may later fall, or stop. By-products never return, one with a metal, Si or B but no C or H leaves no faster than its vapour pressure in that functional allows (where it isn't also a reactant, and the calculated solids and 100 Pa of O2 can make it up; RPBE's is often many powers of ten above the others', and can give false etching), and the face keeps its structure. In a cycle, residues stay on top and block the face, and a solid that their chemical potentials favour is only noted. The precursor was also run by itself, on the steps that all its cycles on this face share, and once more with its metal's carbides, nitrides, oxides and phosphides free to grow and one atomic layer of the film within reach. Any carbon of its own can also become graphite, with no barrier, in a third such run, and in no other. In those three its own O, and its N except on a nitride, are crowded as its other fragments are. No other solid has a surface of its own, so the model can miss the growth of an oxide that ends a real window. The cycles ended sooner only where they repeated exactly, or were very slow to integrate. Any others are marked as still changing if their deposit varied by over 5% plus 0.005 atoms a nm² in the last 30, unless they swing. A swing's mean can depend on the time steps. The metal and each calculated compound of the film's two elements can grow, with no barrier to nucleation or to mixing, though a bare metal atom reaches a compound only through its pure solid, and one atomic layer of the earlier film can react in each cycle, or in the whole of a reactant's run by itself. Many windows rest on that depth. Bare foreign adatoms that are under 1e-20 a site name no solid, unless the face also holds islands of them, or bare carbon chains.", "crowding": "A fragment's binding weakens as in DFT's layers of it, or of one with the same two or more atoms other than H, and steeply beyond the densest, which a small cell can make too sharp for a large ligand. Any other, and NH3, is raised by the layer's spreading pressure times its van der Waals footprint, and if it's volatile by at most its binding. Any attraction in DFT's layers is left out, unless single atoms gather into islands. A gas with a calculated vapour pressure counts as volatile above 1e-4 Pa, a sharp switch that can itself start or stop the growth. Only this cycle's own layers lend their curves, so another cycle on this face may crowd the same fragment differently. A molecule that may lie on top of the layer takes almost no room, so one that evaporates slowly can pile up past a layer. A metal complex's saddle is raised as its reactants are, and any other by the mean of its two sides. There are no hydrogen bonds between unlike species, so NH3 and H2O are hindered too much. In 5678 of our rev-vdW-DF2 calculations of a fragment or a saddle in a layer of another, made after this rule was chosen, the mean rise was 0.52 eV, and 0.80 eV by this rule, whose mean error was 0.50 eV (77% of the rises' mean size). 40% of those layers were of O, CO, Cl or F, and 75% on pure metals. A full layer can jam, since a step's products need their whole size in it, which can give a false lack of growth. Growth can be very sensitive to those sizes: making one residue 7% smaller cut one cycle's a hundredfold, and giving fragments that differ only in H their own sizes, in place of one, moved some onsets by over 200 K, in several functionals alike. The model also assumes that H crowds only H, that bare metal atoms crowd only each other, that a co-reactant's own O, N, halogen, Si, B, Al or Zn species crowd only each other (but for O beside a halide or oxide precursor), and that all the rest crowd each other. In DFT's layers those groups do crowd each other. The assumption stands in for a real layer's defects and for reactions on top of it, so the groups' amounts can add up to more than a real face holds. One further run has a single group."}, "checks_against_measurements": ["This model missed our pass mark against published processes (70% of each outcome right, and temperatures within 50 K, better than guessing their median and 75% in order). So did an earlier version, whose cases guided its changes. It ran at its own doses, on flat faces, and is fitted to no case, but wasn't built blind to any. Growth counted, self-limited or not, at any temperature that the paper tried, unless one foreign solid stayed favoured. The figures are rev-vdW-DF2's. Its new cases are too few for a pass. Of 6 processes that grew the metal, it grew it in 3, but all of those are just old cases with one more dose. In 6 that grew an oxide or a nitride, it grew no metal, but nothing else either. For 7 precursors, its temperatures of decomposition were a mean 219 K from the published ones (42% of the absolute temperature; +162 K with its sign), or 120 K (23%; +40 K) if their carbon can become graphite, against 85 K for guessing their median. Many of the published ones are only upper bounds, and one is disputed. On the old cases, which are no test of the changes, it grew the metal in 19 of the 24 that did (RPBE in 4, and rev-vdW-DF2 in 2 if every adsorbate crowds every other), and wrongly in 3 of the 11 that didn't. It was off by 78 K (16%; +58 K) in 18 lowest reported temperatures of growth, against 47 K for guessing, and by 267 K (50%; +255 K) in 8 of decomposition, or 126 K (24%; +37 K) with graphite, against 86 K. Temperatures outside 50 to 650 °C count as those ends, and without graphite 9 of the 15 precursors didn't decompose below 650 °C. Most of the processes that grew the metal burn the ligands of Ru, Rh or Ir, and none confirms the model's growth from a chloride, or of a silicide or an aluminide.", "The model also missed our pass mark on published processes for Co, Cu, Ni, Pt, W and four nitrides, with no silicide or aluminide among them. They were listed beforehand, but the model was then changed after runs on closely related cycles, and a few weren't calculated. In rev-vdW-DF2 it grew the metal in 13 of 15 that did (7 if every adsorbate crowds every other, and 4 in RPBE), though two of those were only a Cu precursor's own decomposition. The count stayed at 13 until more of nitrogen's steps were added, which made it 14, but that came after these results had been seen, so the gain is no test. It grew the metal in just 2 of 12 more that had been set aside as poorer tests. It grew a conducting nitride in 2 of 10 that did, and only from 450 °C. Of 28 that gave an oxide, another nitride or nothing, it wrongly grew the conductor in 11 (4 with that crowding), and nothing in 14. With O₂ or O₃ as the only co-reactant, all 12 processes of Co, Cu, Ni and W really gave oxides, but it gave the metal in 7. It was off by a mean 122 K (23% of the absolute temperature; +89 K with its sign) in 11 lowest reported temperatures of growth, most of all on the nitrides, against 79 K for guessing their median. In 11 temperatures of decomposition, many only bounds and none on Cu or Ni, it was off by 264 K (51%; +264 K), or 135 K (26%; +84 K) with graphite, against 66 K. Those figures count as 650 °C the 2 that didn't grow below that, and the 7 that didn't decompose (1 with graphite).", "Against the tabulated enthalpies of 26 whole reactions of 12 precursors (halides, carbonyls and RuO₄), for each molecule of precursor, the mean absolute error was 1.57 eV (47% of the mean size) in rev-vdW-DF2, 1.59 (47%) in r²SCAN+rVV10, 1.94 (57%) in optB88-vdW and 1.76 (52%) in RPBE. Every one was too far uphill in every method, so the methods' spread doesn't show this error. VASP repeated three of them in all but RPBE, and was a further 0.05 to 0.36 eV uphill (2% to 13% of the error). In rev-vdW-DF2, 93 differences between them of over 0.3 eV (5.1 on average) were 15% off, and 95% had the right sign. So rev-vdW-DF2 missed our pass mark (0.5 eV and 15%). For 3 that burn two precursors' ligands, the mean absolute error was 5.53 eV (8.9% of the mean size) in rev-vdW-DF2, 4.46 (7.1%) in r²SCAN+rVV10, 5.67 (9.1%) in optB88-vdW and 4.88 (7.8%) in RPBE. So rev-vdW-DF2 missed our pass mark (the same).", "Against 15 barriers of small molecules on Ru, Rh, Ir and NiAl, derived from measurements (three are those of functionals that match molecular beams, one of them RPBE), the mean absolute error was 0.41 eV (46% of the mean size) in rev-vdW-DF2, 0.50 (55%) in r²SCAN+rVV10, 0.35 (39%) in optB88-vdW and 0.16 (18%) in RPBE. On average rev-vdW-DF2 put the 7 from the gas 0.56 eV (77%) too low, the 5 splittings on the surface 0.29 eV (31%) too low and the 3 recombinations 0.28 eV (22%) too high. In rev-vdW-DF2, 29 differences between them of over 0.2 eV (0.87 on average) were 58% off, and 86% had the right sign. So rev-vdW-DF2 missed our pass mark (0.2 eV and 25%, with differences under 50% off and 85% right in sign). RPBE met it. Trends between faces are barely tested. No measured case had a halogen, a precursor or a large ligand, or was on Mo or a silicide.", "Against 9 binding energies of H, O and small molecules on Ru, Rh and Ir, derived from measurements, the mean absolute error was 0.33 eV (29% of the mean size) in rev-vdW-DF2, 0.49 (43%) in r²SCAN+rVV10, 0.33 (29%) in optB88-vdW and 0.29 (25%) in RPBE. In rev-vdW-DF2, all of them were too strong. RPBE's error is mostly that of NH₃ and two alkanes, which it binds too weakly or not at all. In rev-vdW-DF2, 7 differences between them of over 0.2 eV (0.61 on average) were 25% off, and 100% had the right sign. So rev-vdW-DF2 missed our pass mark (0.2 eV and 25%, with differences under 50% off and 85% right in sign). Trends between faces are barely tested. No measured case had a halogen, a precursor or a large ligand, or was on Mo or a compound."], "this_network": {"fragments": 47, "steps": {"with a saddle": 63, "with no saddle on their lowest proposed path": 4, "with an estimated top": 2, "dropped, since a fragment of theirs falls apart by itself": 1}, "layers": 13}, "how_steps_are_given": "Each functional's list is the reaction energy and the barrier (electronic, in eV), and log10 of the rate constant per second at 200, 300 and 400 °C. All are for the bare face, and count from reactants that lie apart, so crowding changes them. A rate is the constant times each reactant's coverage, and a landing's is for one site at its dose's pressure. The bonds and the prefactor are rev-vdW-DF2's, and the prefactor goes with the electronic barrier at 300 °C. The lists of fastest steps rank only scissions, chosen transfers and desorption, and not additions or most other reverse steps, which may be faster.", "cycle": {"simulation": "rev-vdW-DF2's at 125 °C", "outcome": "unlimited growth, off the film's composition, with solid C favoured; the co-reactant by itself, from the clean face, goes on depositing its own metal", "its last cycle's balance for each Ru atom, to two figures, without traces but with side reactions, which an endless supply of gas can make huge": "Ru(CO)5(g) + 16 AlH(CH3)2(g) → 0.072 Ru4Al13(s) + 0.71 RuAl6(s) + 11 Al(s) + 7.5 C2H4(g) + 8.7 C2H2(g) + 5 CO(g) + 33 H2(g) + 0.61 CH4(g)", "doubt": "For its gases to leave at 125 °C, the model's crowding has to weaken their binding: C2H2's by at least 1.7 eV. On a real face they may stay, or react in another way.", "route": "One closed route along that cycle's net flows, for one unit of RuAl6. Others run beside it, so its net reaction needn't be the balance.", "net": {"reaction": "Ru(CO)5(g) + 6 AlH(CH3)2(g) → RuAl6(s) + 6 C2H2(g) + 5 CO(g) + 15 H2(g)", "electronic energy, and free energy at 200, 300 and 400 °C with each gas at 1 bar, in eV": {"rev-vdW-DF2": [17.48, 4.99, 2.89, 0.77], "r²SCAN+rVV10": [18.97, 6.49, 4.38, 2.26], "optB88-vdW": [17.9, 5.42, 3.32, 1.19], "RPBE": [17.28, 4.79, 2.69, 0.57]}, "agreement": "The functionals agree on the sign at 300 °C, where they differ by up to 1.69 eV, or 51% of its mean size.", "by_other_methods": {"about": "Enthalpy at 298 K, partly from measurement. The gases and the solid's free atoms are in each method, in Gaussians, with rev-vdW-DF2's vibrations. The atoms condense by their elements' measured enthalpies of sublimation (CRC Handbook, 2000), and a compound forms from its elements in rev-vdW-DF2. It has no spin–orbit coupling, whose lowering of a heavy atom would put deposition further downhill. No rate or simulation uses it. Against the tabulated enthalpies of 12 reductions of gaseous halides and oxides by H₂, the mean absolute error was 0.46 eV (20% of the mean size) in ωB97M-V, 0.55 (23%) in ωB97M(2) and 0.35 (15%) in CCSD(T). So ωB97M-V missed our pass mark (0.5 eV and 15%). On the 26 reactions by which the slabs' methods were checked, the mean absolute error was 0.72 eV (21% of the mean size) in ωB97M-V, 0.85 (25%) in ωB97M(2) and 0.32 (9.4%) in CCSD(T). On the 3 that burn ligands, the mean absolute error was 1.68 eV (2.7% of the mean size) in ωB97M-V, 1.68 (2.7%) in ωB97M(2) and 0.32 (2.1%) in CCSD(T) (on the 1 that gave a value). No scored case had Rh or Ir.", "enthalpy_at_25_°C_eV": {"CCSD(T)": 13.71, "ωB97M-V": 14.82, "ωB97M(2)": 15.17}}}, "doses": [{"dose": "Ru(CO)5", "sum": "Ru(CO)5(g) + 6 Al* → RuAl6(s) + 5 CO(g)", "steps": [{"step": "Ru(CO)5(g) → Ru(CO)5*", "rev-vdW-DF2": [-4.25, 0.0, 3.7, 3.7, 3.6], "r²SCAN+rVV10": [-4.86, 0.0, 3.7, 3.7, 3.6], "optB88-vdW": [-4.01, 0.0, 3.7, 3.7, 3.6], "RPBE": [-2.15, 0.0, 3.7, 3.7, 3.6]}, {"step": "Ru(CO)5* → Ru(CO)4* + CO*", "note": "Its lowest proposed path had no saddle. Any further barrier is the height of a pose on that path over the lowest one.", "rev-vdW-DF2": [-1.87, 0.0, 13.0, 13.1, 13.1], "r²SCAN+rVV10": [-2.16, 0.0, 13.0, 13.1, 13.1], "optB88-vdW": [-1.79, 0.0, 13.0, 13.1, 13.1], "RPBE": [-1.7, 0.0, 13.0, 13.1, 13.1], "log10_prefactor": 13.1}, {"step": "Ru(CO)4* → Ru(CO)3* + CO*, with no saddle by assumption", "note": "Many starts of Ru(CO)4* fell apart as they relaxed on the learned potential PET-MAD, so the simulation lets it split and rejoin with no saddle, beside any path that has one. DFT didn't test that.", "reaction_energy_eV": {"rev-vdW-DF2": 0.12, "r²SCAN+rVV10": 0.25, "optB88-vdW": 0.1, "RPBE": -0.12}}, {"step": "Ru(CO)3* → Ru(CO)2* + CO*", "rev-vdW-DF2": [-0.23, 0.09, 11.9, 12.0, 12.2], "r²SCAN+rVV10": [-0.16, 0.09, 11.8, 12.0, 12.1], "optB88-vdW": [-0.3, 0.06, 12.2, 12.3, 12.4], "RPBE": [-0.45, 0.07, 12.0, 12.1, 12.2], "bonds_at_the_saddle": "Ru–C 2.35 Å", "log10_prefactor": 12.8}, {"step": "Ru(CO)2* → Ru(CO)* + CO*", "rev-vdW-DF2": [0.37, 0.37, 9.3, 10.0, 10.5], "r²SCAN+rVV10": [0.47, 0.47, 8.8, 9.6, 10.2], "optB88-vdW": [0.3, 0.3, 10.0, 10.6, 11.0], "RPBE": [0.12, 0.19, 11.2, 11.6, 11.9], "bonds_at_the_saddle": "Ru–C 3.16 Å", "log10_prefactor": 13.3}, {"step": "Ru(CO)* → Ru* + CO*", "note": "Its lowest proposed path had no saddle. Any further barrier is the height of a pose on that path over the lowest one.", "rev-vdW-DF2": [-0.49, 0.0, 13.0, 13.1, 13.1], "r²SCAN+rVV10": [-0.41, 0.0, 13.0, 13.1, 13.1], "optB88-vdW": [-0.53, 0.0, 13.0, 13.1, 13.1], "RPBE": [-0.58, 0.0, 13.0, 13.1, 13.1], "log10_prefactor": 13.1}, {"step": "CO* → CO(g)", "times": "5", "rev-vdW-DF2": [2.26, 2.26, -7.7, -3.7, -0.9], "r²SCAN+rVV10": [2.42, 2.42, -9.4, -5.1, -2.1], "optB88-vdW": [2.2, 2.2, -7.1, -3.2, -0.5], "RPBE": [1.9, 1.9, -3.9, -0.5, 1.8], "log10_prefactor": 16.2}, {"step": "Ru* → Ru(s)", "reaction_energy_eV": {"rev-vdW-DF2": -1.53, "r²SCAN+rVV10": -1.58, "optB88-vdW": -1.46, "RPBE": -1.42}}, {"step": "1/6 Ru(s) + Al* → 1/6 RuAl6(s)", "times": "6", "reaction_energy_eV": {"rev-vdW-DF2": 0.51, "r²SCAN+rVV10": 0.47, "optB88-vdW": 0.54, "RPBE": 0.26}}]}, {"dose": "AlH(CH3)2", "sum": "6 AlH(CH3)2(g) → 6 Al* + 6 C2H2(g) + 15 H2(g)", "steps": [{"step": "AlH(CH3)2(g) → AlH(CH3)2*", "times": "6", "rev-vdW-DF2": [-2.81, 0.0, 3.7, 4.8, 4.9], "r²SCAN+rVV10": [-3.19, 0.0, 2.7, 4.1, 4.8], "optB88-vdW": [-2.68, 0.0, 3.6, 4.7, 4.9], "RPBE": [-1.97, 0.0, 4.6, 5.0, 4.9]}, {"step": "AlH(CH3)2* → AlH(CH3)* + CH3*", "times": "6", "rev-vdW-DF2": [-0.41, 0.06, 12.1, 12.2, 12.3], "r²SCAN+rVV10": [-0.47, 0.07, 12.0, 12.1, 12.2], "optB88-vdW": [-0.32, 0.07, 12.0, 12.1, 12.2], "RPBE": [-0.29, 0.07, 12.0, 12.1, 12.2], "bonds_at_the_saddle": "Al–C 2.26 Å", "log10_prefactor": 12.8}, {"step": "AlH(CH3)* → Al(CH3)* + H*", "times": "6", "rev-vdW-DF2": [0.09, 0.09, 12.1, 12.3, 12.5], "r²SCAN+rVV10": [0.07, 0.07, 12.3, 12.5, 12.6], "optB88-vdW": [0.11, 0.11, 11.9, 12.2, 12.4], "RPBE": [0.11, 0.11, 11.9, 12.1, 12.3], "bonds_at_the_saddle": "Al–H 2.50 Å", "log10_prefactor": 13.1}, {"step": "Al(CH3)* → Al* + CH3*", "times": "6", "rev-vdW-DF2": [0.32, 0.88, 2.7, 4.2, 5.3], "r²SCAN+rVV10": [0.33, 0.97, 1.7, 3.4, 4.7], "optB88-vdW": [0.43, 0.94, 2.0, 3.7, 4.9], "RPBE": [0.76, 1.21, -0.9, 1.3, 2.9], "bonds_at_the_saddle": "Al–C 2.45 Å", "log10_prefactor": 12.0}, {"step": "CH3* → CH2* + H*", "times": "12", "rev-vdW-DF2": [-0.27, 0.3, 10.8, 11.2, 11.5], "r²SCAN+rVV10": [-0.37, 0.31, 10.6, 11.1, 11.4], "optB88-vdW": [-0.24, 0.33, 10.4, 10.9, 11.2], "RPBE": [-0.24, 0.32, 10.6, 11.1, 11.4], "bonds_at_the_saddle": "C–H 1.59 Å", "log10_prefactor": 13.8}, {"step": "CH2* → CH* + H*", "times": "12", "rev-vdW-DF2": [-0.67, 0.2, 11.9, 12.1, 12.3], "r²SCAN+rVV10": [-0.82, 0.18, 12.1, 12.3, 12.4], "optB88-vdW": [-0.6, 0.26, 11.2, 11.5, 11.8], "RPBE": [-0.61, 0.24, 11.5, 11.7, 12.0], "bonds_at_the_saddle": "C–H 1.40 Å", "log10_prefactor": 13.9}, {"step": "2 CH* → C2H2*", "times": "6", "rev-vdW-DF2": [0.08, 1.38, -2.6, 0.0, 1.8], "r²SCAN+rVV10": [0.22, 1.51, -4.0, -1.2, 0.8], "optB88-vdW": [0.03, 1.34, -2.1, 0.4, 2.2], "RPBE": [0.1, 1.41, -2.9, -0.3, 1.6], "bonds_at_the_saddle": "C–C 2.08 Å", "log10_prefactor": 12.1}, {"step": "C2H2* → C2H2(g)", "times": "6", "rev-vdW-DF2": [3.19, 3.19, -16.3, -10.5, -6.4], "r²SCAN+rVV10": [3.51, 3.51, -19.8, -13.3, -8.8], "optB88-vdW": [3.03, 3.03, -14.6, -9.1, -5.2], "RPBE": [2.44, 2.44, -8.3, -3.9, -0.8], "log10_prefactor": 17.6}, {"step": "2 H* → H2*, with no saddle by assumption", "times": "15", "note": "Many starts of H2* fell apart as they relaxed on the learned potential PET-MAD, so the simulation lets it split and rejoin with no saddle, beside any path that has one. DFT didn't test that.", "reaction_energy_eV": {"rev-vdW-DF2": 0.52, "r²SCAN+rVV10": 0.66, "optB88-vdW": 0.5, "RPBE": 0.49}}, {"step": "H2* → H2(g)", "times": "15", "rev-vdW-DF2": [0.78, 0.78, 6.4, 7.8, 8.7], "r²SCAN+rVV10": [0.94, 0.94, 4.7, 6.4, 7.5], "optB88-vdW": [0.69, 0.69, 7.4, 8.6, 9.4], "RPBE": [0.56, 0.56, 8.7, 9.7, 10.4], "log10_prefactor": 14.7}]}]}, "competing_reactions": {"fastest_steps_of_each_reactant_and_ligand": {"Ru(CO)5*": [{"step": "Ru(CO)5* → Ru(CO)4* + CO*", "values": "as above"}, {"step": "Ru(CO)5* → Ru(CO)3* + 2 CO*, with no saddle by assumption", "note": "Many starts of Ru(CO)5* fell apart as they relaxed on the learned potential PET-MAD, so the simulation lets it split and rejoin with no saddle, beside any path that has one. DFT didn't test that.", "reaction_energy_eV": {"rev-vdW-DF2": -1.75, "r²SCAN+rVV10": -1.91, "optB88-vdW": -1.69, "RPBE": -1.82}}, {"step": "Ru(CO)5* → Ru(CO)5(g)", "rev-vdW-DF2": [4.25, 4.25, -26.0, -18.1, -12.6], "r²SCAN+rVV10": [4.86, 4.86, -32.6, -23.5, -17.2], "optB88-vdW": [4.01, 4.01, -23.4, -16.0, -10.8], "RPBE": [2.15, 2.15, -3.7, 0.3, 3.1], "log10_prefactor": 19.2}], "AlH(CH3)2*": [{"step": "AlH(CH3)2* → Al(CH3)2* + H*", "rev-vdW-DF2": [-0.1, 0.3, 11.8, 12.3, 12.6], "r²SCAN+rVV10": [-0.13, 0.41, 10.6, 11.3, 11.8], "optB88-vdW": [-0.07, 0.24, 12.3, 12.7, 13.0], "RPBE": [-0.05, 0.23, 12.5, 12.9, 13.1], "bonds_at_the_saddle": "Al–H 2.46 Å", "log10_prefactor": 14.9}, {"step": "AlH(CH3)2* → AlH(CH3)* + CH3*", "values": "as above"}, {"step": "AlH(CH3)2* → AlH(CH3)2(g)", "rev-vdW-DF2": [2.81, 2.81, -11.5, -6.5, -3.0], "r²SCAN+rVV10": [3.19, 3.19, -15.6, -9.9, -5.8], "optB88-vdW": [2.68, 2.68, -10.1, -5.4, -2.0], "RPBE": [1.97, 1.97, -2.6, 0.9, 3.3], "log10_prefactor": 18.2}], "CO*": [{"step": "CO* → C* + O*", "rev-vdW-DF2": [-0.01, 1.72, -5.9, -2.8, -0.6], "r²SCAN+rVV10": [-0.24, 1.76, -6.2, -3.1, -0.8], "optB88-vdW": [0.01, 1.74, -6.1, -3.0, -0.8], "RPBE": [0.45, 2.13, -10.2, -6.3, -3.6], "bonds_at_the_saddle": "C–O 1.71 Å", "log10_prefactor": 12.4}, {"step": "CO* → CO(g)", "values": "as above"}], "CH3*": [{"step": "CH3* → CH2* + H*", "values": "as above"}, {"step": "CH3* → CH3(g)", "rev-vdW-DF2": [2.2, 2.2, -6.2, -2.2, 0.5], "r²SCAN+rVV10": [2.17, 2.17, -5.8, -1.9, 0.8], "optB88-vdW": [2.08, 2.08, -4.8, -1.1, 1.5], "RPBE": [1.58, 1.58, 0.4, 3.2, 5.2], "log10_prefactor": 17.1}]}, "the_precursor_alone": {"about": "One dose and purge of the precursor on the clean face at 400 °C, in rev-vdW-DF2's simulation.", "gases_given_off_less_taken_up_per_nm2": {"CO(g)": 650000, "Ru(CO)5(g)": -130000, "CO2(g)": 0.083}, "left_on_each_nm2": {"C*": 1.7, "O*": 1.6, "CO*": 1.4, "Al*": 0.14}, "one_of_its_routes": "Ru(CO)5(g) → Ru(s) + 5 CO(g)", "steps": [{"step": "Ru(CO)5(g) → Ru(CO)5*", "values": "as above"}, {"step": "Ru(CO)5* → Ru(CO)3* + 2 CO*, with no saddle by assumption", "values": "as above"}, {"step": "Ru(CO)3* → Ru(CO)2* + CO*", "values": "as above"}, {"step": "Ru(CO)2* → Ru(CO)* + CO*", "values": "as above"}, {"step": "Ru(CO)* → Ru* + CO*", "values": "as above"}, {"step": "CO* → CO(g)", "times": "5", "values": "as above"}, {"step": "Ru* → Ru(s)", "values": "as above"}]}, "by_thermodynamics": {"about": "Each reactant's most favourable overall reaction by itself or with the film, whatever its rate, among the calculated solids and this network's gases, by rev-vdW-DF2's free energy at 300 °C.", "Ru(CO)5": {"reaction": "10/3 RuAl(s) + Ru(CO)5(g) → 5/3 Al2O3(s) + 13/3 Ru(s) + 5 C(s)", "electronic energy, and free energy at 200, 300 and 400 °C with each gas at 1 bar, in eV": {"rev-vdW-DF2": [-15.84, -13.68, -13.25, -12.81], "r²SCAN+rVV10": [-16.92, -14.76, -14.33, -13.89], "optB88-vdW": [-16.55, -14.39, -13.96, -13.52], "RPBE": [-11.03, -8.86, -8.43, -8.0]}, "agreement": "The functionals agree on the sign at 300 °C, where they differ by up to 5.90 eV, or 47% of its mean size."}, "AlH(CH3)2": {"reaction": "2 RuAl(s) + AlH(CH3)2(g) → Ru2Al3(s) + 1/4 C(s) + 7/4 CH4(g)", "electronic energy, and free energy at 200, 300 and 400 °C with each gas at 1 bar, in eV": {"rev-vdW-DF2": [-2.38, -2.33, -2.35, -2.35], "r²SCAN+rVV10": [-2.65, -2.59, -2.61, -2.62], "optB88-vdW": [-2.22, -2.17, -2.18, -2.19], "RPBE": [-2.33, -2.28, -2.3, -2.3]}, "agreement": "The functionals agree on the sign at 300 °C, where they differ by up to 0.43 eV, or 18% of its mean size."}}, "decomposition_in_the_gas": {"method": "Single points in Gaussian bases in our DFT code, on PBE0-D3(BJ) structures, for the single steps that a search with the learned potential OrbMol-v2 found likeliest. Saddles have transition-state theory's rates, and bonds that break without one a ceiling, from rejoining at every collision. The rates are for 10 Pa of the vapour in 100 Pa of N2, and are forward ones alone, so less is lost where the products rejoin. Surfaces, chains and routes of several steps aren't counted, and can be far faster. Against 5 measured rates of silanes' and aluminium alkyls' eliminations at high pressure, the rates were off by a mean factor of 18.1 in ωB97M-V, 19.8 in PBE0-D3(BJ) and 86.0 in r²SCAN-D4. As free-energy barriers, in ωB97M-V, 8 differences between them of over 0.2 eV (0.68 on average) were 29% off, and 100% had the right sign. So ωB97M-V missed our pass mark (tenfold, with differences under 50% off and 85% right in sign). No transition metal's rate was checked, nor the slowing at low pressure. These rates aren't in the simulation.", "Ru(CO)5": {"fastest_at_400_°C": "Ru(CO)5 → Ru(CO)4 + CO", "log10 of a ceiling on the calculated channels' forward rate per second at 200, 300 and 400 °C": {"ωB97M-V": [3.6, 5.0, 5.8], "PBE0-D3(BJ)": [2.6, 4.4, 5.4], "r²SCAN-D4": [2.2, 4.2, 5.2], "ωB97M(2)": [2.8, 4.5, 5.4], "CCSD(T)": [3.7, 5.1, 5.8]}}, "AlH(CH3)2": {"fastest_at_400_°C": "AlH(CH3)2 → AlH(CH3) + CH3", "log10 of a ceiling on the calculated channels' forward rate per second at 200, 300 and 400 °C": {"ωB97M-V": [-20.9, -14.0, -9.5], "PBE0-D3(BJ)": [-19.9, -12.5, -7.8], "r²SCAN-D4": [-18.8, -11.5, -6.9], "ωB97M(2)": [-21.1, -13.9, -9.3], "CCSD(T)": [-20.2, -13.2, -8.7]}, "notes_on_the_results": {"doubts": ["The splitting of Al2H2(CH3)4 or Al3H3(CH3)6 isn't counted as decomposition. In ωB97M-V, under 0.1% of the formula units in 10 Pa are single AlH(CH3)2 at 100 °C, and 99.9% at 400 °C. The total lacks their reactions with each other, and the oligomers' own channels."]}}}}, "simulated_growth": {"about": "Simulated every 25 °C. Growth is the metal's atoms a nm² in the last cycle, and counts from 0.15. It's unlimited, as in chemical vapour deposition, if it's over 30 or if a dose of the precursor by itself still deposits over a quarter as much after 200 to 1,900 s of it, on the shared steps, which lack any traps or routes that this cycle's add. That deposit may then still be changing, by tenfold or more. What one reactant deposits otherwise is named at about that share, and etching is a net loss of the metal. Such rates assume an endless supply of gas. Self-limited growth needn't be saturated, since the cycle may clear the residues that stop a reactant by itself. A window is where growth is self-limited, the metal's share of the deposit is within 9 at.% of the film's, the precursor doesn't go on depositing with its residues, and no foreign solid is named. One is named only if it's favoured at the end of every dose (in unlimited growth, of the precursor's), among the elements and the incomplete set of compounds, nearly all binary, that were calculated. The face also has to hold over one atom a nm² of each of its foreign elements, even if only in whole ligands, so a solid may be favoured within a window too. Of several, the one that gains most for each of its atoms is named, though another may be more stable. Where the cycles swing, and no solid passes that test in all of them, one that passes it in over half of them is named. All four functionals put every checked deposition from a halide, a carbonyl or RuO4 too far uphill, by about half of its enthalpy's mean size, so a lack of growth, or etching, may be false even where they agree.", "doubt": "Any metal from the precursor by itself grows at this compound face's rates, though it would soon cover the face, so such growth may be false. The precursor's carbon has no sink in the model's main runs, so any that stays shuts the face, and limits the growth by assumption. A lack of deposition by the precursor alone, or a window's upper end, is therefore no sign that it's stable. In the other limit, if its carbon can also become graphite with no barrier, which may be too easy, the precursor alone first goes on depositing at 125 °C in rev-vdW-DF2. Only bare C atoms and chains become graphite, so any other fragments can jam the face, and delay that by over 100 K.", "rev-vdW-DF2": {"outcomes": {"50 to 75 °C": "no growth of RuAl, with solid C favoured", "100 °C": "no growth of RuAl, with solid C favoured; the co-reactant by itself, from the clean face, goes on depositing its own metal", "125 to 650 °C": "unlimited growth, off the film's composition, with solid C favoured; the co-reactant by itself, from the clean face, goes on depositing its own metal"}, "°C": [100, 150, 200, 250, 300, 350, 400], "Ru in a cycle": [0.024, 1.3, 50, 830, 7800, 100000, 130000], "Al in a cycle": [0.48, 13, 290, 3600, 28000, 260000, 450000], "Ru from the precursor alone, with no sink for its carbon": [0.12, 3.1, 54, 1200, 15000, 110000, 130000], "Ru from the precursor alone, if its residues can form solids, and its carbon graphite, with no barrier": [0.12, 3.1, 54, 1200, 15000, 120000, 130000], "atoms from AlH(CH3)2 alone, in one dose after a long exposure of the clean face": [0.39, 11, 170, 1600, 9300, 39000, 130000], "still_changing_in_the_last_cycle": "75 °C", "C left in broken ligands by its first dose": [0, 0, 0, 0, 0.007, 0.2, 1.7], "at_100_°C_where_the_cycles_give_no_growth": {"left_on_each_nm2": {"Al*": 14, "C2H2*": 8.3, "H*": 7.9, "AlH2(CH3)*": 7.0}, "most_limiting_step": "CO* → CO(g), in the dose and purge of Ru(CO)5. Its barrier on the bare face is 2.26 eV. Made ten times faster both ways, it raises the growth a few cycles later from 0.024 to 0.057, the most of 21 tried that pile up no residue. Over the last 20 of 200 more cycles the mean growth is 0.057 with that haste, and 0.024 without."}}, "r²SCAN+rVV10": {"outcomes": {"50 to 125 °C": "no growth of RuAl, with solid C favoured", "150 °C": "no growth of RuAl, with solid C favoured; the co-reactant by itself, from the clean face, goes on depositing its own metal", "175 to 650 °C": "unlimited growth, off the film's composition, with solid C favoured; the co-reactant by itself, from the clean face, goes on depositing its own metal"}, "°C": [100, 150, 200, 250, 300, 350, 400], "Ru in a cycle": [0, 0.09, 2.7, 35, 430, 3100, 30000], "Al in a cycle": [0.0057, 0.59, 16, 230, 2300, 15000, 99000], "Ru from the precursor alone, with no sink for its carbon": [0, 0.28, 2.7, 35, 580, 6400, 47000], "Ru from the precursor alone, if its residues can form solids, and its carbon graphite, with no barrier": [0, 0.28, 2.7, 35, 580, 6600, 51000], "atoms from AlH(CH3)2 alone, in one dose after a long exposure of the clean face": [0, 0.48, 15, 190, 1600, 9200, 39000], "C left in broken ligands by its first dose": [0, 0, 0, 0, 0, 0.051, 0.74], "at_150_°C_where_the_cycles_give_no_growth": {"left_on_each_nm2": {"Al*": 14, "AlH2(CH3)*": 9.6, "H*": 7.9, "C2H2*": 7.2}, "most_limiting_step": "CO* → CO(g), in the dose and purge of Ru(CO)5. Its barrier on the bare face is 2.42 eV. Made ten times faster both ways, it raises the growth a few cycles later from 0.09 to 0.35, the most of 18 tried that pile up no residue. Over the last 20 of 200 more cycles the mean growth is 0.33 with that haste, and 0.09 without."}}, "optB88-vdW": {"outcomes": {"50 to 75 °C": "no growth of RuAl, with solid C favoured", "100 °C": "no growth of RuAl, with solid C favoured; the co-reactant by itself, from the clean face, goes on depositing its own metal", "125 to 200 °C": "unlimited growth, off the film's composition, with solid C favoured; the co-reactant by itself, from the clean face, goes on depositing its own metal", "225 to 350 °C": "unlimited growth, off the film's composition, with solid C favoured", "375 to 650 °C": "unlimited growth, off the film's composition, with solid C favoured; the co-reactant by itself, from the clean face, goes on depositing its own metal"}, "°C": [100, 150, 200, 250, 300, 350, 400], "Ru in a cycle": [0.11, 8.3, 310, 3400, 32000, 140000, 130000], "Al in a cycle": [0.39, 23, 700, 7800, 69000, 300000, 420000], "Ru from the precursor alone, with no sink for its carbon": [0.46, 12, 360, 6400, 62000, 140000, 130000], "Ru from the precursor alone, if its residues can form solids, and its carbon graphite, with no barrier": [0.46, 12, 360, 6400, 62000, 140000, 130000], "atoms from AlH(CH3)2 alone, in one dose after a long exposure of the clean face": [0.19, 5.8, 89, 820, 4800, 19000, 58000], "still_changing_in_the_last_cycle": "75 °C", "C left in broken ligands by its first dose": [0, 0, 0, 0, 0.0061, 0.26, 1.1], "at_100_°C_where_the_cycles_give_no_growth": {"left_on_each_nm2": {"Al*": 14, "C2H2*": 7.9, "AlH2(CH3)*": 4.3, "AlH(CH3)*": 2.9}, "most_limiting_step": "C2H2* → C2H2(g), in the dose and purge of Ru(CO)5. Its barrier on the bare face is 3.03 eV. Made ten times faster both ways, it raises the growth a few cycles later from 0.11 to 0.45, the most of 16 tried that pile up no residue. Over the last 20 of 200 more cycles the mean growth is 0.44 with that haste, and 0.11 without."}}, "RPBE": {"outcomes": {"50 to 225 °C": "unlimited growth, off the film's composition, with solid C favoured", "250 to 650 °C": "unlimited growth, off the film's composition, with solid C favoured; the co-reactant by itself, from the clean face, goes on depositing its own metal"}, "°C": [100, 150, 200, 250, 300, 350, 400], "Ru in a cycle": [18, 99, 140, 420, 210, 180, 2400], "Al in a cycle": [0.0096, 0.47, 10, 160, 870, 1400, 8600], "Ru from the precursor alone, with no sink for its carbon": [24, 370, 1800, 8000, 30000, 95000, 130000], "Ru from the precursor alone, if its residues can form solids, and its carbon graphite, with no barrier": [24, 370, 1800, 8000, 30000, 95000, 130000], "atoms from AlH(CH3)2 alone, in one dose after a long exposure of the clean face": [0, 0.35, 10, 140, 390, 860, 2100], "C left in broken ligands by its first dose": [0, 0, 0, 0, 0, 0, 0]}, "rev-vdW-DF2, if every adsorbate crowds every other": {"50 to 250 °C": "no growth of RuAl, with solid C favoured", "275 to 525 °C": "unlimited growth, off the film's composition, with solid C favoured", "550 °C": "unlimited growth, with solid C favoured", "575 to 650 °C": "unlimited growth, off the film's composition, with solid C favoured"}}, "one_simulated_cycle": {"about": "Cycle 88 of rev-vdW-DF2's simulation at 125 °C, on each nm². Only the largest amounts are given.", "doses": [{"dose": "Ru(CO)5", "gases_given_off_less_taken_up": {"H2(g)": 0.97, "CO(g)": 0.78, "C2H2(g)": 0.45, "Ru(CO)5(g)": -0.23, "C2H4(g)": 0.18}, "left_after_its_purge": {"Al*": 14, "C2H2*": 7.3, "AlH2(CH3)*": 5.2, "H*": 5.1, "AlH(CH3)*": 2.3, "Al(CH3)*": 0.51}, "change_in_solids": {"Al(s)": -0.66, "RuAl6(s)": 0.094}}, {"dose": "AlH(CH3)2", "gases_given_off_less_taken_up": {"H2(g)": 4.5, "AlH(CH3)2(g)": -2.8, "C2H4(g)": 1.1, "C2H2(g)": 1.0, "CH4(g)": 0.1, "Ru(CO)5(g)": 0.062, "CO(g)": 0.061}, "left_after_its_purge": {"Al*": 14, "C2H2*": 7.9, "H*": 6.4, "AlH2(CH3)*": 5.9, "AlH(CH3)*": 1.9, "Al(CH3)*": 0.31}, "change_in_solids": {"Al(s)": 2.5, "RuAl6(s)": 0.025}}]}, "simulated_window_up_to_400_°C": {"rev-vdW-DF2": "none", "r²SCAN+rVV10": "none", "optB88-vdW": "none", "RPBE": "none", "agreement": "No functional has one.", "rev-vdW-DF2, if every adsorbate crowds every other": "none"}}